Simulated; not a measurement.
{"formula": "Ba2SrO3", "space_group": "Immm", "property": "infrared spectrum", "method": {"name": "r²SCAN, from the harmonic vibrations at Γ and the Born charges", "program": "dft", "known_error": "In our tests of r²SCAN on 200 measured infrared and Raman lines of 41 crystals, half of the frequencies were within 1.6% and nine in ten within 7%, soft ones worst, but no intensity was compared with a measurement."}, "notes": ["By symmetry, the optical modes are 2Ag + 2B2g + 2B3g, seen in Raman spectra alone; and 3B1u + 3B2u + 3B3u, seen in infrared spectra alone.", "The lines are at their harmonic, transverse frequencies. Stability away from Γ wasn't calculated. Intensities are areas, averaged over directions and for a mole of the formula as it's written. A relative one has the largest as 100, and is null where symmetry forbids the line. Brackets give the direction of the field that is absorbed. Only the main shares of the kinetic energy are given. A line with no motion named may still stretch bonds.", "The remaining notes are on the crystal's structure and ground state.", "The gap in r²SCAN is typically 20 to 30% too narrow, by our tests."], "caution": "Some of these results are doubtful; see the notes after them.", "structure": {"cell": {"a": 3.813, "b": 5.417, "c": 11.556}, "sites": [["Ba", "4i", 0, 0, 0.3346], ["Sr", "2a", 0, 0, 0], ["O", "2d", 0.5, 0, 0.5], ["O", "4j", 0.5, 0, 0.154]], "relaxed_in": "r²SCAN", "starting_structure": "a calculated one from the Alexandria database"}, "values": {"infrared_active_lines": 9, "strongest_line_cm-1": 139, "its_intensity_km_per_mol": 1001, "total_intensity_km_per_mol": 4287, "highest_polar_longitudinal_frequency_cm-1": 433, "lines": [{"frequency_cm-1": 73, "symmetry": "B2g", "relative_intensity": null, "raman_active": true, "kinetic_energy": "Ba 100%"}, {"frequency_cm-1": 86, "symmetry": "B3u (∥ a)", "relative_intensity": 24, "raman_active": false, "kinetic_energy": "Sr 46%, Ba 32%, O 22%"}, {"frequency_cm-1": 102, "symmetry": "B2u (∥ b)", "relative_intensity": 68, "raman_active": false, "kinetic_energy": "O 61%, Sr 38%", "motion": "stretches Sr–O"}, {"frequency_cm-1": 120, "symmetry": "B3g", "relative_intensity": null, "raman_active": true, "kinetic_energy": "Ba 99%"}, {"frequency_cm-1": 125, "symmetry": "B1u (∥ c)", "relative_intensity": 89, "raman_active": false, "kinetic_energy": "O 61%, Ba 27%", "motion": "stretches Ba–O"}, {"frequency_cm-1": 131, "symmetry": "Ag", "relative_intensity": null, "raman_active": true, "kinetic_energy": "Ba 100%"}, {"frequency_cm-1": 139, "symmetry": "B3u (∥ a)", "relative_intensity": 100, "raman_active": false, "kinetic_energy": "O 67%, Sr 33%", "motion": "stretches Sr–O"}, {"frequency_cm-1": 140, "symmetry": "B2u (∥ b)", "relative_intensity": 50, "raman_active": false, "kinetic_energy": "O 34%, Sr 33%, Ba 32%"}, {"frequency_cm-1": 172, "symmetry": "B1u (∥ c)", "relative_intensity": 47, "raman_active": false, "kinetic_energy": "Sr 66%, O 28%", "motion": "stretches Sr–O"}, {"frequency_cm-1": 186, "symmetry": "B2g", "relative_intensity": null, "raman_active": true, "kinetic_energy": "O 100%", "motion": "stretches Sr–O and Ba–O"}, {"frequency_cm-1": 211, "symmetry": "B3g", "relative_intensity": null, "raman_active": true, "kinetic_energy": "O 99%", "motion": "stretches Ba–O"}, {"frequency_cm-1": 242, "symmetry": "B2u (∥ b)", "relative_intensity": 28, "raman_active": false, "kinetic_energy": "O 93%", "motion": "stretches Ba–O"}, {"frequency_cm-1": 247, "symmetry": "B3u (∥ a)", "relative_intensity": 16, "raman_active": false, "kinetic_energy": "O 99%", "motion": "stretches Ba–O"}, {"frequency_cm-1": 316, "symmetry": "Ag", "relative_intensity": null, "raman_active": true, "kinetic_energy": "O 100%"}, {"frequency_cm-1": 329, "symmetry": "B1u (∥ c)", "relative_intensity": 6, "raman_active": false, "kinetic_energy": "O 99%", "motion": "stretches Ba–O"}]}, "ground_state": {"method": "r²SCAN", "program": "dft", "energy_above_hull_meV_per_atom": 21, "magnetic_order": "none"}, "notes_on_the_results": {"notes": ["The second strongest line, at 125 cm⁻¹, is 89% as strong as the strongest, so a small error could make them change places.", "The Born charges, as means over directions and each element's atoms, are 2.72 for Ba, 2.41 for Sr and −2.62 for O."]}, "run_times": {"this_property": ["r²SCAN DFPT Γ-point phonons, permittivity and Born charges with their ground state (6 atoms, 128 k-points, 128-point k-mesh for the density and further k-points of its own for the field's response): 13 s on 16 vCPUs (AMD EPYC)."]}}